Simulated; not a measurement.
{"formula": "Ba2ZnSbP", "space_group": "P2_1/m", "property": "electronic permittivity and Born charges", "method": {"name": "HSE06 perturbation theory, with the ions held, on the structure from r²SCAN+rVV10", "program": "dft", "known_error": "In our tests of HSE06 on 19 crystals without moments, the electronic permittivity was typically 2% from the measured one, and at worst 35% too low."}, "notes": ["The structure's stability wasn't tested in HSE06.", "The values leave out spin–orbit coupling.", "The remaining notes are on the crystal's structure and ground state.", "Without spin–orbit coupling, a narrow gap in r²SCAN+rVV10 of a compound of Sb, Te, Hg or Tl can be too wide as well as too narrow."], "caution": "Some of these results are doubtful; see the notes after them.", "structure": {"cell": {"a": 7.73, "b": 4.583, "c": 9.902, "beta": 106.8}, "sites": [["Ba", "2e", 0.1944, 0.25, 0.396], ["Ba", "2e", 0.2333, 0.25, 0.9665], ["Zn", "2e", 0.5196, 0.25, 0.7391], ["Sb", "2e", 0.6732, 0.25, 0.3034], ["P", "2e", 0.8245, 0.25, 0.8259]], "relaxed_in": "r²SCAN+rVV10", "starting_structure": "a calculated one from the Alexandria database"}, "values": {"electronic_permittivity": null, "refractive_index": null, "principal_refractive_indices": null, "birefringence": null, "reflectance_below_the_gap": null, "electronic_polarisability_Å3_per_formula_unit": null, "electronic_permittivity_tensor": null, "born_charges_e": null}, "ground_state": {"method": "r²SCAN+rVV10", "program": "dft", "energy_above_hull_meV_per_atom": 8, "magnetic_order": "none"}, "notes_on_the_results": {"notes": ["Those differ slightly, which adds to the error of any difference between the runs, and can by itself fail a check.", "The numbers that follow are only as calculated, and are too unsure to count as results. The response to a field didn't converge with the k-points of our usual mesh, and no finer one was run.", "Electronic permittivity ε∞, with the ions held: 9.55 along b, and from 6.69 to 8.16 in the plane of a and c, with a mean of 8.13. Well below the gap and above the vibrations, the mean gives a refractive index of 2.852, and the birefringence is 0.503.", "Born charges in e, as means over directions: Ba1 +2.53 (principal values +2.30, +2.55 and +2.73), Ba2 +2.67 (principal values +2.40, +2.64 and +2.96), Zn +1.39 (principal values −0.21, +1.67 and +2.71), Sb −3.12 (principal values −4.26, −2.69 and −2.41), P −3.47 (principal values −4.19, −3.40 and −2.82).", "Where the gap without exact exchange is narrow or closed, as it is here, HSE06's electronic permittivity can be far off."]}, "run_times": {"this_property": ["HSE06 single point (10 atoms, 24 k-points): 16 s on 16 vCPUs (AMD EPYC).", "HSE06 DFPT permittivity and Born charges with their ground state (10 atoms, 24 k-points): 11 min on 32 vCPUs (AMD EPYC).", "r²SCAN DFPT permittivity and Born charges with their ground state (10 atoms, 24 k-points): 62 s on 16 vCPUs (Intel Xeon).", "r²SCAN DFPT permittivity and Born charges with their ground state (10 atoms, 120 k-points, further k-points of its own for the field's response): 97 s on 16 vCPUs (AMD EPYC).", "Together these used 6.9 vCPU-hours."]}}